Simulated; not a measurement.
{"formula": "Rb2NaCrF6", "space_group": "Fm-3m", "property": "magnetocrystalline anisotropy and orbital moments", "method": {"name": "r²SCAN with spin–orbit coupling, by second variation with a local stand-in for r²SCAN's exchange–correlation kernel in the spins' response", "program": "dft", "known_error": "We haven't tested its orbital moments against measurements."}, "notes": ["These values belong to the calculated collinear order, which may well not be the real one, and another order would have others.", "The crystal and its order are cubic, so to second order in the coupling no direction is favoured. The fourth-order constant that is left isn't calculated.", "Orbital moments are means over a site's atoms, within atomic spheres, in second variation, and positive where parallel to the atom's spin.", "The finest k-mesh has 64 points, with 90 empty bands and a smearing of 0.05 eV.", "The remaining notes are on the crystal's structure and ground state.", "In our tests on five chlorides and bromides, the gap in r²SCAN with a U was up to 1.5 eV too narrow. We have tested no fluoride, whose gap may be several eV too narrow.", "r²SCAN+U can choose the wrong magnetic order, or give one to a crystal that really has none."], "caution": "The crystal's structure or ground state is in some doubt; see the notes after the results.", "values": {"anisotropy_constant_MJ_per_m3": null, "spin_magnetisation_T": 0.24, "orbital_moments_μB": {"spins along a": {"Cr": -0.025}}}, "structure": {"cell": {"a": 8.398}, "sites": [["Rb", "8c", 0.25, 0.25, 0.25], ["Na", "4a", 0, 0, 0], ["Cr", "4b", 0.5, 0.5, 0.5], ["F", "24e", 0.2712, 0, 0]], "relaxed_in": "r²SCAN+U (U = 1 eV on Cr)", "starting_structure": "a measured one from the Crystallography Open Database"}, "ground_state": {"method": "r²SCAN+U", "program": "dft", "energy_above_hull_meV_per_atom": 0, "magnetic_order": "ferromagnetic", "kind_of_order_is_decided_in_this_method": false}, "notes_on_the_results": {"notes": ["Spin–orbit coupling is added to the collinear state by second variation. In r²SCAN the spin moments within atomic spheres are Cr 2.40 μB. This calculation leaves out the U, so its moments and gap differ from the ground state's. Without spin–orbit coupling, and on a rough k-mesh, the gap is about 3.6 eV.", "The remaining notes are on the crystal's structure and ground state.", "The magnetic order is undecided, since the lowest states are too close to rank with confidence.", "The gap depends on the order: in r²SCAN+U and on the same k-points, another state, with opposed spins and no net moment, has a gap that is 0.07 eV wider."]}, "run_times": {"this_property": ["r²SCAN single point with force-theorem magnetic anisotropy (10 atoms, 4×4×4 k-mesh, spin-polarised): 13 s on 4 vCPUs (AMD EPYC)."]}}